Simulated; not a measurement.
{"formula": "Ca2FeWO6", "space_group": "P1", "property": "magnetic ground state among collinear orders", "method": {"name": "r²SCAN+U (U = 2.5 eV on Fe and 3 eV on W)", "program": "dft", "known_error": "On oxides and halides with a U in our tests, it told rightly whether a magnet has a net moment or is an antiferromagnet in 158 of 184, missed measured ordered moments by 0.3 μB on average, and gave an order to 10 of 11 that really have none. Its competing phases and elements may have used any of our builds. Put on one zero, their energies agreed within 0.13 meV per atom in nine of ten, but about one magnetic run in fifty ended in another state."}, "notes": ["The moments are spins alone, and a site's is that within a sphere whose radius is about 0.4 of its atom's shortest bond.", "A label such as O6 counts that element's sites, in the structure's order.", "The values with spin–orbit coupling rest on a further run, with no atom moved and the spins started along c. All the others leave it out.", "In our tests on oxides, the gap in r²SCAN with a U missed measured ones by 0.5 eV on average, and was about as often too wide as too narrow."], "caution": "Some of these results are doubtful; see the notes after them.", "structure": {"cell": {"a": 5.545, "b": 5.54, "c": 5.486, "alpha": 119.4, "beta": 90.95, "gamma": 119.57}, "sites": [["Ca", "1a", 0, 0, 0], ["Ca", "1a", 0.4967, 0.996, 0.4947], ["Fe", "1a", 0.2614, 0.5264, 0.7893], ["W", "1a", 0.7668, 0.5347, 0.3007], ["O", "1a", 0.0125, 0.4599, 0.082], ["O", "1a", 0.0935, 0.0095, 0.5587], ["O", "1a", 0.4507, 0.0692, 0.0771], ["O", "1a", 0.5509, 0.6442, 0.5622], ["O", "1a", 0.6124, 0.6284, 0.073], ["O", "1a", 0.9187, 0.4689, 0.5714]], "relaxed_in": "r²SCAN+U (U = 2.5 eV on Fe and 3 eV on W)", "starting_structure": "a calculated one from the Materials Project"}, "values": {"magnetic_order": "antiferromagnetic", "kind_of_order_is_decided_in_this_method": true, "net_moment_μB_per_formula_unit": 0.0, "site_moments_μB": {"Fe": [3.42, -3.42], "O6": [0.04, -0.04]}, "with_spin_orbit": {"sizes_of_spin_moments_μB": {"Fe": 3.42}}, "without_it_on_the_same_k_points": {"sizes_of_spin_moments_μB": {"Fe": 3.42}}, "list_of_orders": [{"order": "the ground state's order (spins opposed in none of the Fe–Fe pairs at 5.49 Å, none at 5.51 Å, all at 5.54 Å, all at 5.56 Å and none at 5.58 Å)", "energy_meV_per_magnetic_atom": -5.9}, {"order": "spins opposed in all of the Fe–Fe pairs at 5.49 Å, none at 5.51 Å, half at 5.54 Å, none at 5.56 Å and all at 5.58 Å", "energy_meV_per_magnetic_atom": -5.3}, {"order": "spins opposed in none of the Fe–Fe pairs at 5.49 Å, all at 5.51 Å, half at 5.54 Å, none at 5.56 Å and all at 5.58 Å", "energy_meV_per_magnetic_atom": -5.1}, {"order": "spins opposed in all of the Fe–Fe pairs at 5.49 Å, all at 5.51 Å, none at 5.54 Å, all at 5.56 Å and none at 5.58 Å", "energy_meV_per_magnetic_atom": -5.0}, {"order": "parallel spins", "energy_meV_per_magnetic_atom": 0}]}, "ground_state": {"method": "r²SCAN+U", "program": "dft", "energy_above_hull_meV_per_atom": 26}, "notes_on_the_results": {"notes": ["By their coarse meshes of k-points, the list's energies can be several meV off.", "The crystal lies 26 meV per atom above another structure of this formula, one from the Materials Project in space group P2_1/c.", "The lowest calculated mixture of competing phases rests on the fitted energy of Fe, with which that metal's compounds are usually off by 0.1 eV for each of its atoms, and seldom by over 0.3. Alloys and other metal-rich compounds of Fe are left out in r²SCAN+U, and one of them might lower the mixture.", "Spins are parallel out to 5.51 Å, and opposed in all of the Fe–Fe pairs at 5.54 Å and in all at 5.56 Å. The spins form alternating (1 −1 0) layers, 4.5 Å apart.", "This is the lowest state found from nine collinear starts. The list's distances and energies, per Fe, are from rougher runs with fewer k-points, on the structure relaxed from parallel spins. With the full k-points, and relaxed only where that promised a gain, this state lies 6.0 meV per Fe below parallel spins. Relaxing this order promised next to no gain, so its structure is the one to which the parallel start relaxed. The list leaves out further states, from −3.0 up.", "The electrons with a U may settle in several states, and this is the lowest that a search found in this cell."]}}